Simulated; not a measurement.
{"material": "amorphous Mg₀.₇Al₀.₃O₁.₁₅ on Ge", "family": "amorphous insulators on silicon, germanium and other cubic channels", "design": {"channel": "Ge", "host": "Mg", "guest": "Al", "share": 0.3, "nitrogen": 0}, "what": "one periodic stack of amorphous Mg₀.₇Al₀.₃O₁.₁₅ and Ge(001), with two interfaces", "formula": "Al22Mg51Ge88O100", "method": "A stack is periodic, with two abrupt interfaces on Ge(001), and has no native oxide, interlayer, hydrogen or fixed charge. The insulator has just enough extra anions to take the electrons of the faces' cut bonds. The insulator was melted and quenched between the faces by the learned potential PET-MAD, with every mass set to 25 u, under restraints that keep the channel whole, its back bonds free of anions, the anions apart and the film unpolarised. Then r²SCAN relaxed it for up to about eight steps at one k-point, with the channel's inner planes held, and lined up the two sides by the potentials at their atoms. The insulator's edges are medians over 6 cells of the glass alone, which PET-MAD quenched and r²SCAN relaxed. They are from PBE0 with 1/ε∞ of exact exchange, in one snapshot of PET-MAD's zero-point and 300 K vibrations. The channel's edges are HSE06's at r²SCAN's lattice, with the valence edge raised as spin–orbit coupling raises r²SCAN's. The code is our DFT code, but for the channel's lattice and spin–orbit shift and the glass's ε∞, which are VASP's.", "check_against_measurements": {"summary": "This method failed its check, against internal photoemission from one group on 12 channels and photoemission from seven groups on silicon. Between channels, a change in the insulator's conduction edge over the channel's valence edge was 0.68 eV off (root mean square), where 0.5 was allowed and predicting no change gives 0.70. A change of insulator was 0.69 eV off for electrons, against 0.64, and 0.87 for holes, against 0.92. Without silica, both were about twice as far off as predicting no change. Against internal photoemission, the conduction edges of insulators other than silica lay 0.5 eV too low on silicon, on average, and 0.5 eV too high on germanium. Barriers for holes were 0.7 eV too high on average, and Al₂O₃'s and HfO₂'s on silicon 0.9 to 2.3 eV too high. Nine of the alloy channels weren't compared, SiGe among them. The channel's gap, which the barrier for electrons subtracts, is unchecked, as are the density, the permittivity and the bonds.", "properties": {}}, "caveats": ["The potential feels no long-range field, and it sets where the ions near the interface end up, and so the interface's dipole. Melting eight pairs again in r²SCAN moved their mean barriers by up to 0.7 eV, and the standard errors leave that out.", "A stack has a gap if r²SCAN gives it over 0.3 eV at its one k-point. The others are averaged in, and the mean is unsound if they are the majority.", "By our own rule, a cell is partly crystallised if its cations' strongest Bragg peak is over half a perfect crystal's. Glassy ones have 0.15 to 0.4 of it, and some lie between.", "The hybrid's gaps of these glasses can miss those of real films by about 2 eV either way. Silica's is 9.9 eV against a measured 8.9 (Afanas'ev and Stesmans, 2000)."], "this_stack": {"electron_barrier_ev": 1.994, "hole_barrier_ev": 3.536, "r2scan_gap_at_one_k_point_ev": 0.932}, "mean_of_all_stacks": {"electron_barrier_ev": 2.247, "hole_barrier_ev": 3.283, "percent_with_a_gap": 90.0}, "partly_crystallised": false, "strongest_bragg_peak_of_the_cations": 0.226, "mean_atom_of_the_channel_faces": {"bonds_to_insulator_anions": 2.125, "bonds_to_insulator_cations": 0.25, "bonds_along_the_face": 0.0, "share_with_under_four_bonds": 0.0}, "largest_force_left_ev_angstrom": 0.107, "quench_ps": 14.4, "structure_from_learned_potential": {"lattice_angstrom": [[11.361, 0.0, 0.0], [0.0, 11.361, 0.0], [0.0, 0.0, 32.106]], "sites_fractional": [["Ge", 0.9715, 0.0007, 0.4386], ["Ge", 0.2817, 0.2893, 0.4389], ["Ge", 0.9925, 0.4799, 0.4433], ["Ge", 0.2739, 0.7732, 0.4409], ["Ge", 0.4795, 0.9954, 0.4425], ["Ge", 0.7439, 0.3119, 0.4616], ["Ge", 0.485, 0.5042, 0.4368], ["Ge", 0.7747, 0.7803, 0.4454], ["Ge", 0.1256, 0.3769, 0.3958], ["Ge", 0.3731, 0.1304, 0.3969], ["Ge", 0.1223, 0.8837, 0.4014], ["Ge", 0.372, 0.6361, 0.3929], ["Ge", 0.6288, 0.3789, 0.4001], ["Ge", 0.8544, 0.1502, 0.4], ["Ge", 0.6312, 0.8872, 0.4004], ["Ge", 0.8811, 0.6304, 0.4024], ["Ge", 0.9999, 0.2454, 0.3541], ["Ge", 0.2475, 0.0027, 0.3543], ["Ge", 0.0045, 0.7515, 0.3559], ["Ge", 0.249, 0.503, 0.3526], ["Ge", 0.5055, 0.2508, 0.3546], ["Ge", 0.7554, 0.0079, 0.3542], ["Ge", 0.5086, 0.758, 0.3542], ["Ge", 0.7544, 0.5052, 0.3562], ["Ge", 0.125, 0.125, 0.3096], ["Ge", 0.375, 0.375, 0.3096], ["Ge", 0.125, 0.625, 0.3096], ["Ge", 0.375, 0.875, 0.3096], ["Ge", 0.625, 0.125, 0.3096], ["Ge", 0.875, 0.375, 0.3096], ["Ge", 0.625, 0.625, 0.3096], ["Ge", 0.875, 0.875, 0.3096], ["Ge", 0.0, 0.0, 0.2654], ["Ge", 0.25, 0.25, 0.2654], ["Ge", 0.0, 0.5, 0.2654], ["Ge", 0.25, 0.75, 0.2654], ["Ge", 0.5, 0.0, 0.2654], ["Ge", 0.75, 0.25, 0.2654], ["Ge", 0.5, 0.5, 0.2654], ["Ge", 0.75, 0.75, 0.2654], ["Ge", 0.125, 0.375, 0.2212], ["Ge", 0.375, 0.125, 0.2212], ["Ge", 0.125, 0.875, 0.2212], ["Ge", 0.375, 0.625, 0.2212], ["Ge", 0.625, 0.375, 0.2212], ["Ge", 0.875, 0.125, 0.2212], ["Ge", 0.625, 0.875, 0.2212], ["Ge", 0.875, 0.625, 0.2212], ["Ge", 0.0, 0.25, 0.1769], ["Ge", 0.25, 0.0, 0.1769], ["Ge", 0.0, 0.75, 0.1769], ["Ge", 0.25, 0.5, 0.1769], ["Ge", 0.5, 0.25, 0.1769], ["Ge", 0.75, 0.0, 0.1769], ["Ge", 0.5, 0.75, 0.1769], ["Ge", 0.75, 0.5, 0.1769], ["Ge", 0.125, 0.125, 0.1327], ["Ge", 0.375, 0.375, 0.1327], ["Ge", 0.125, 0.625, 0.1327], ["Ge", 0.375, 0.875, 0.1327], ["Ge", 0.625, 0.125, 0.1327], ["Ge", 0.875, 0.375, 0.1327], ["Ge", 0.625, 0.625, 0.1327], ["Ge", 0.875, 0.875, 0.1327], ["Ge", 0.9976, 0.0063, 0.0853], ["Ge", 0.2512, 0.2456, 0.0868], ["Ge", 0.0054, 0.4986, 0.0848], ["Ge", 0.245, 0.7548, 0.0882], ["Ge", 0.5072, 0.995, 0.0878], ["Ge", 0.7527, 0.2524, 0.0857], ["Ge", 0.5091, 0.4969, 0.0894], ["Ge", 0.7516, 0.7433, 0.0873], ["Ge", 0.1289, 0.3669, 0.0392], ["Ge", 0.3869, 0.1231, 0.044], ["Ge", 0.1338, 0.8887, 0.0411], ["Ge", 0.3779, 0.6238, 0.0514], ["Ge", 0.6439, 0.3942, 0.0415], ["Ge", 0.8725, 0.1306, 0.0372], ["Ge", 0.6207, 0.8587, 0.0422], ["Ge", 0.8847, 0.6325, 0.0402], ["Ge", 0.0118, 0.2466, 0.9851], ["Ge", 0.2925, 0.9812, 0.9947], ["Ge", 0.9966, 0.7769, 0.9972], ["Ge", 0.293, 0.4806, 0.0055], ["Ge", 0.5104, 0.2628, 0.0045], ["Ge", 0.7605, 0.9617, 0.9962], ["Ge", 0.4693, 0.7456, 0.9985], ["Ge", 0.7774, 0.515, 0.9878], ["O", 0.7108, 0.1673, 0.8865], ["O", 0.5321, 0.5788, 0.4832], ["Al", 0.4085, 0.6556, 0.5881], ["O", 0.0031, 0.2458, 0.539], ["Al", 0.9311, 0.1312, 0.6736], ["O", 0.0542, 0.7093, 0.9537], ["O", 0.931, 0.7642, 0.8681], ["Al", 0.2371, 0.4018, 0.7148], ["Mg", 0.1721, 0.6483, 0.7201], ["Mg", 0.1415, 0.5544, 0.6203], ["O", 0.8622, 0.1039, 0.802], ["O", 0.8493, 0.5303, 0.5489], ["O", 0.4762, 0.769, 0.5594], ["Mg", 0.729, 0.0409, 0.5969], ["Mg", 0.8914, 0.1224, 0.5165], ["O", 0.8911, 0.0311, 0.5685], ["Mg", 0.7315, 0.3685, 0.5605], ["Mg", 0.6954, 0.2543, 0.6338], ["O", 0.3103, 0.3477, 0.9123], ["Al", 0.7255, 0.5127, 0.8932], ["O", 0.4491, 0.0098, 0.859], ["Mg", 0.2134, 0.7144, 0.9327], ["Mg", 0.7704, 0.7805, 0.8489], ["O", 0.3882, 0.4503, 0.7212], ["O", 0.3535, 0.1398, 0.7856], ["O", 0.7281, 0.5619, 0.7432], ["Al", 0.1596, 0.5063, 0.805], ["Mg", 0.8721, 0.1298, 0.8631], ["O", 0.1698, 0.6055, 0.8811], ["Mg", 0.9949, 0.4277, 0.5382], ["Mg", 0.5044, 0.3401, 0.6911], ["O", 0.2136, 0.0963, 0.5501], ["O", 0.5161, 0.6718, 0.9531], ["Mg", 0.7005, 0.5702, 0.5164], ["Al", 0.2376, 0.1494, 0.7528], ["Mg", 0.6649, 0.7112, 0.7627], ["O", 0.7485, 0.6466, 0.6281], ["Mg", 0.2424, 0.7312, 0.8412], ["O", 0.1906, 0.8467, 0.8906], ["O", 0.3847, 0.3973, 0.6344], ["Mg", 0.3061, 0.4065, 0.5801], ["O", 0.541, 0.1965, 0.6571], ["O", 0.8001, 0.7914, 0.7904], ["O", 0.9009, 0.3445, 0.7776], ["Mg", 0.4839, 0.7832, 0.6744], ["O", 0.7147, 0.4253, 0.8396], ["O", 0.102, 0.1603, 0.7852], ["O", 0.2325, 0.2482, 0.7108], ["Al", 0.581, 0.9246, 0.7379], ["O", 0.6839, 0.926, 0.9496], ["O", 0.6137, 0.5006, 0.571], ["O", 0.1483, 0.4656, 0.5683], ["O", 0.0029, 0.6525, 0.7315], ["Mg", 0.9496, 0.3987, 0.6447], ["O", 0.2685, 0.6955, 0.4883], ["O", 0.7538, 0.1738, 0.4873], ["O", 0.0294, 0.0708, 0.4842], ["Mg", 0.8913, 0.4127, 0.832], ["Mg", 0.4389, 0.7169, 0.5031], ["O", 0.2036, 0.0124, 0.7304], ["Al", 0.953, 0.2023, 0.7737], ["O", 0.6439, 0.4344, 0.661], ["Mg", 0.7226, 0.2606, 0.9426], ["Mg", 0.2362, 0.2002, 0.9299], ["O", 0.7468, 0.6045, 0.9434], ["O", 0.6295, 0.4062, 0.9172], ["O", 0.008, 0.5461, 0.8149], ["O", 0.4381, 0.5132, 0.872], ["Mg", 0.4339, 0.24, 0.6123], ["O", 0.6902, 0.0277, 0.741], ["O", 0.9728, 0.905, 0.7445], ["O", 0.1019, 0.8429, 0.8152], ["O", 0.4012, 0.8615, 0.4611], ["O", 0.4242, 0.0138, 0.5696], ["Mg", 0.366, 0.5478, 0.6674], ["O", 0.4233, 0.7576, 0.8501], ["Mg", 0.6189, 0.3023, 0.8667], ["Mg", 0.9673, 0.4856, 0.75], ["Mg", 0.9102, 0.6361, 0.6798], ["O", 0.8064, 0.1217, 0.6432], ["O", 0.3158, 0.0504, 0.9464], ["Mg", 0.3008, 0.8844, 0.7107], ["Al", 0.2763, 0.0146, 0.5911], ["O", 0.3556, 0.7007, 0.7095], ["Mg", 0.0963, 0.9752, 0.7772], ["Mg", 0.73, 0.8121, 0.6556], ["O", 0.2678, 0.67, 0.6134], ["Al", 0.3599, 0.3821, 0.8626], ["O", 0.7337, 0.7307, 0.4952], ["Mg", 0.9335, 0.1961, 0.5951], ["Mg", 0.823, 0.9568, 0.7702], ["O", 0.5836, 0.1848, 0.9651], ["O", 0.6644, 0.1997, 0.5745], ["O", 0.9734, 0.2795, 0.8633], ["Mg", 0.7344, 0.1873, 0.7451], ["Mg", 0.3662, 0.1479, 0.5249], ["Al", 0.2292, 0.8088, 0.6339], ["O", 0.8886, 0.377, 0.466], ["Mg", 0.4654, 0.034, 0.6559], ["Mg", 0.9821, 0.0358, 0.9408], ["O", 0.4915, 0.0891, 0.4862], ["Mg", 0.1914, 0.4684, 0.9183], ["O", 0.6423, 0.8787, 0.8715], ["O", 0.8816, 0.4572, 0.6946], ["Al", 0.5119, 0.6273, 0.8468], ["O", 0.2271, 0.3885, 0.833], ["O", 0.6338, 0.7959, 0.7075], ["O", 0.3625, 0.8784, 0.6426], ["Al", 0.3839, 0.1407, 0.8374], ["Mg", 0.2113, 0.56, 0.5195], ["O", 0.9, 0.1682, 0.7238], ["Mg", 0.9695, 0.7445, 0.7829], ["O", 0.2345, 0.2261, 0.486], ["O", 0.4966, 0.6348, 0.6343], ["O", 0.5376, 0.5951, 0.7934], ["Al", 0.6273, 0.5488, 0.6229], ["O", 0.1402, 0.4441, 0.7542], ["Mg", 0.6498, 0.7544, 0.9255], ["Mg", 0.3972, 0.5975, 0.7583], ["Mg", 0.4961, 0.4323, 0.5275], ["Al", 0.8711, 0.6335, 0.5904], ["Mg", 0.1332, 0.239, 0.8412], ["Al", 0.1198, 0.1638, 0.5156], ["O", 0.6694, 0.3926, 0.5023], ["Mg", 0.9823, 0.9075, 0.6025], ["O", 0.2493, 0.6275, 0.7895], ["O", 0.9016, 0.1989, 0.939], ["O", 0.4199, 0.3915, 0.9861], ["O", 0.9025, 0.8118, 0.6627], ["Mg", 0.8069, 0.8605, 0.5312], ["Mg", 0.9982, 0.6121, 0.8763], ["O", 0.1623, 0.9048, 0.5988], ["O", 0.6608, 0.9543, 0.5447], ["O", 0.3082, 0.1157, 0.6319], ["O", 0.5551, 0.8578, 0.7863], ["Al", 0.7325, 0.4482, 0.7076], ["O", 0.8382, 0.3387, 0.6054], ["O", 0.2502, 0.1364, 0.8683], ["O", 0.8421, 0.3865, 0.9651], ["O", 0.0289, 0.0131, 0.6635], ["O", 0.0708, 0.5097, 0.4888], ["O", 0.0754, 0.3546, 0.941], ["O", 0.4614, 0.2726, 0.8468], ["O", 0.8863, 0.4818, 0.8903], ["O", 0.3837, 0.3984, 0.4616], ["O", 0.8972, 0.7777, 0.5731], ["Mg", 0.4691, 0.4932, 0.9348], ["O", 0.2814, 0.5624, 0.9581], ["Al", 0.0133, 0.8796, 0.6929], ["O", 0.4568, 0.9521, 0.7091], ["O", 0.9082, 0.9049, 0.9774], ["O", 0.0257, 0.2367, 0.6474], ["Al", 0.5172, 0.8796, 0.8383], ["Mg", 0.6234, 0.0281, 0.9051], ["O", 0.9762, 0.5716, 0.6258], ["Al", 0.0453, 0.8696, 0.8671], ["O", 0.192, 0.5107, 0.677], ["O", 0.9843, 0.0047, 0.8819], ["O", 0.8713, 0.8983, 0.4675], ["Mg", 0.2981, 0.978, 0.8927], ["Mg", 0.6497, 0.4609, 0.785], ["O", 0.3721, 0.5501, 0.5495], ["O", 0.3497, 0.8352, 0.9768], ["Mg", 0.1701, 0.1435, 0.6663], ["Mg", 0.6248, 0.1164, 0.5231], ["Al", 0.9401, 0.3459, 0.9145], ["O", 0.1084, 0.1308, 0.968], ["O", 0.6573, 0.6458, 0.8708], ["O", 0.6515, 0.3367, 0.736], ["O", 0.6092, 0.9177, 0.6248], ["O", 0.4124, 0.2932, 0.5533], ["Al", 0.5364, 0.9065, 0.5748], ["O", 0.1511, 0.8019, 0.6823]]}, "structure_after_r2scan": {"lattice_angstrom": [[11.361, 0.0, 0.0], [0.0, 11.361, 0.0], [0.0, 0.0, 32.106]], "sites_fractional": [["Ge", 0.9604, 0.9945, 0.4394], ["Ge", 0.2731, 0.2847, 0.4381], ["Ge", 0.9816, 0.478, 0.443], ["Ge", 0.2649, 0.7696, 0.4412], ["Ge", 0.4703, 0.9926, 0.4423], ["Ge", 0.734, 0.3083, 0.4619], ["Ge", 0.4734, 0.5011, 0.4374], ["Ge", 0.7636, 0.7767, 0.4449], ["Ge", 0.1173, 0.3751, 0.3961], ["Ge", 0.3692, 0.1295, 0.3962], ["Ge", 0.1154, 0.8824, 0.402], ["Ge", 0.3646, 0.6348, 0.3932], ["Ge", 0.6216, 0.3805, 0.4008], ["Ge", 0.8488, 0.1465, 0.4006], ["Ge", 0.6243, 0.8864, 0.4006], ["Ge", 0.8747, 0.6298, 0.4023], ["Ge", 0.9951, 0.2407, 0.3538], ["Ge", 0.2442, 0.0002, 0.354], ["Ge", 0.0016, 0.7492, 0.3554], ["Ge", 0.2448, 0.4994, 0.3524], ["Ge", 0.5039, 0.2497, 0.3543], ["Ge", 0.7526, 0.0049, 0.3539], ["Ge", 0.5044, 0.7548, 0.3541], ["Ge", 0.7507, 0.5028, 0.3557], ["Ge", 0.125, 0.125, 0.3096], ["Ge", 0.375, 0.375, 0.3096], ["Ge", 0.125, 0.625, 0.3096], ["Ge", 0.375, 0.875, 0.3096], ["Ge", 0.625, 0.125, 0.3096], ["Ge", 0.875, 0.375, 0.3096], ["Ge", 0.625, 0.625, 0.3096], ["Ge", 0.875, 0.875, 0.3096], ["Ge", 0.0, 0.0, 0.2654], ["Ge", 0.25, 0.25, 0.2654], ["Ge", 0.0, 0.5, 0.2654], ["Ge", 0.25, 0.75, 0.2654], ["Ge", 0.5, 0.0, 0.2654], ["Ge", 0.75, 0.25, 0.2654], ["Ge", 0.5, 0.5, 0.2654], ["Ge", 0.75, 0.75, 0.2654], ["Ge", 0.125, 0.375, 0.2212], ["Ge", 0.375, 0.125, 0.2212], ["Ge", 0.125, 0.875, 0.2212], ["Ge", 0.375, 0.625, 0.2212], ["Ge", 0.625, 0.375, 0.2212], ["Ge", 0.875, 0.125, 0.2212], ["Ge", 0.625, 0.875, 0.2212], ["Ge", 0.875, 0.625, 0.2212], ["Ge", 0.0, 0.25, 0.1769], ["Ge", 0.25, 0.0, 0.1769], ["Ge", 0.0, 0.75, 0.1769], ["Ge", 0.25, 0.5, 0.1769], ["Ge", 0.5, 0.25, 0.1769], ["Ge", 0.75, 0.0, 0.1769], ["Ge", 0.5, 0.75, 0.1769], ["Ge", 0.75, 0.5, 0.1769], ["Ge", 0.125, 0.125, 0.1327], ["Ge", 0.375, 0.375, 0.1327], ["Ge", 0.125, 0.625, 0.1327], ["Ge", 0.375, 0.875, 0.1327], ["Ge", 0.625, 0.125, 0.1327], ["Ge", 0.875, 0.375, 0.1327], ["Ge", 0.625, 0.625, 0.1327], ["Ge", 0.875, 0.875, 0.1327], ["Ge", 0.9954, 0.0074, 0.086], ["Ge", 0.2475, 0.2468, 0.0877], ["Ge", 0.0033, 0.4985, 0.0859], ["Ge", 0.2437, 0.756, 0.0893], ["Ge", 0.5043, 0.9961, 0.0885], ["Ge", 0.7508, 0.2535, 0.0864], ["Ge", 0.506, 0.498, 0.0904], ["Ge", 0.749, 0.7437, 0.0883], ["Ge", 0.1212, 0.3644, 0.0399], ["Ge", 0.3792, 0.1215, 0.0454], ["Ge", 0.1295, 0.8874, 0.0425], ["Ge", 0.3718, 0.6212, 0.0526], ["Ge", 0.6363, 0.3919, 0.0426], ["Ge", 0.8664, 0.1289, 0.038], ["Ge", 0.6144, 0.8561, 0.0437], ["Ge", 0.8769, 0.6275, 0.0416], ["Ge", 0.0028, 0.2422, 0.9868], ["Ge", 0.2861, 0.9796, 0.9967], ["Ge", 0.9897, 0.7733, 0.0017], ["Ge", 0.2848, 0.4777, 0.0073], ["Ge", 0.502, 0.2596, 0.0071], ["Ge", 0.754, 0.9586, 0.9987], ["Ge", 0.4634, 0.7411, 0.0006], ["Ge", 0.7661, 0.5086, 0.9893], ["O", 0.6988, 0.1575, 0.8881], ["O", 0.5165, 0.5734, 0.4847], ["Al", 0.3877, 0.6513, 0.5878], ["O", 0.9925, 0.2441, 0.5366], ["Al", 0.9081, 0.1229, 0.6736], ["O", 0.0447, 0.7062, 0.9582], ["O", 0.9131, 0.7541, 0.8706], ["Al", 0.2177, 0.3925, 0.7139], ["Mg", 0.1486, 0.6346, 0.7171], ["Mg", 0.1195, 0.5512, 0.6189], ["O", 0.8705, 0.0715, 0.8056], ["O", 0.832, 0.5285, 0.5492], ["O", 0.4604, 0.7643, 0.5601], ["Mg", 0.7079, 0.0428, 0.601], ["Mg", 0.8789, 0.1159, 0.5177], ["O", 0.8734, 0.0411, 0.5734], ["Mg", 0.7161, 0.3649, 0.5595], ["Mg", 0.677, 0.2618, 0.6327], ["O", 0.298, 0.341, 0.9139], ["Al", 0.7083, 0.502, 0.894], ["O", 0.4268, 0.9969, 0.8583], ["Mg", 0.1959, 0.703, 0.9327], ["Mg", 0.7539, 0.7712, 0.8494], ["O", 0.3676, 0.4423, 0.7209], ["O", 0.3279, 0.1284, 0.7858], ["O", 0.7097, 0.5454, 0.7434], ["Al", 0.1427, 0.4954, 0.8049], ["Mg", 0.8621, 0.1157, 0.8652], ["O", 0.1503, 0.5959, 0.884], ["Mg", 0.9779, 0.4265, 0.5358], ["Mg", 0.4805, 0.3335, 0.6895], ["O", 0.1967, 0.096, 0.551], ["O", 0.5031, 0.6681, 0.9546], ["Mg", 0.6839, 0.5643, 0.5156], ["Al", 0.2124, 0.1421, 0.753], ["Mg", 0.647, 0.6942, 0.7637], ["O", 0.7241, 0.6422, 0.6263], ["Mg", 0.2273, 0.7193, 0.8432], ["O", 0.175, 0.8354, 0.891], ["O", 0.3771, 0.3826, 0.6354], ["Mg", 0.29, 0.395, 0.5819], ["O", 0.529, 0.1829, 0.6618], ["O", 0.7807, 0.7797, 0.7907], ["O", 0.8838, 0.3338, 0.7791], ["Mg", 0.4551, 0.77, 0.6766], ["O", 0.6958, 0.4141, 0.8402], ["O", 0.0788, 0.1585, 0.784], ["O", 0.2132, 0.2403, 0.7108], ["Al", 0.5553, 0.9054, 0.7399], ["O", 0.6806, 0.9219, 0.9516], ["O", 0.596, 0.4929, 0.5705], ["O", 0.1307, 0.4574, 0.5686], ["O", 0.9827, 0.6399, 0.732], ["Mg", 0.9323, 0.3923, 0.6439], ["O", 0.2597, 0.6925, 0.4889], ["O", 0.7412, 0.1736, 0.491], ["O", 0.0166, 0.0607, 0.4862], ["Mg", 0.8731, 0.3996, 0.8333], ["Mg", 0.4304, 0.7178, 0.5024], ["O", 0.173, 0.009, 0.7281], ["Al", 0.9211, 0.1884, 0.7736], ["O", 0.6285, 0.4275, 0.6588], ["Mg", 0.7099, 0.2518, 0.9444], ["Mg", 0.2261, 0.1915, 0.9303], ["O", 0.7314, 0.5955, 0.945], ["O", 0.6146, 0.3949, 0.9186], ["O", 0.9918, 0.532, 0.8162], ["O", 0.4239, 0.4994, 0.8724], ["Mg", 0.4329, 0.226, 0.6103], ["O", 0.6646, 0.0088, 0.7405], ["O", 0.9505, 0.8921, 0.7437], ["O", 0.0783, 0.8384, 0.8156], ["O", 0.3929, 0.8582, 0.4605], ["O", 0.4071, 0.0089, 0.5702], ["Mg", 0.3462, 0.5355, 0.6668], ["O", 0.4087, 0.7427, 0.8526], ["Mg", 0.6026, 0.2902, 0.8679], ["Mg", 0.9476, 0.4734, 0.7508], ["Mg", 0.8866, 0.6253, 0.6812], ["O", 0.7659, 0.1239, 0.6529], ["O", 0.3041, 0.0413, 0.9469], ["Mg", 0.2713, 0.8765, 0.7113], ["Al", 0.2593, 0.012, 0.5911], ["O", 0.3269, 0.6882, 0.7101], ["Mg", 0.0582, 0.9765, 0.779], ["Mg", 0.702, 0.8004, 0.657], ["O", 0.2457, 0.6667, 0.6119], ["Al", 0.3428, 0.3702, 0.863], ["O", 0.7149, 0.7263, 0.4942], ["Mg", 0.9367, 0.1982, 0.5927], ["Mg", 0.8006, 0.9481, 0.7694], ["O", 0.5718, 0.1784, 0.968], ["O", 0.63, 0.1984, 0.5779], ["O", 0.9569, 0.2695, 0.8657], ["Mg", 0.6834, 0.1539, 0.7126], ["Mg", 0.3507, 0.1412, 0.5244], ["Al", 0.2073, 0.804, 0.6331], ["O", 0.8762, 0.3799, 0.4682], ["Mg", 0.4419, 0.0225, 0.659], ["Mg", 0.9728, 0.0296, 0.9444], ["O", 0.4791, 0.0819, 0.4872], ["Mg", 0.1762, 0.4594, 0.9202], ["O", 0.6242, 0.8681, 0.874], ["O", 0.8633, 0.445, 0.6942], ["Al", 0.4969, 0.6131, 0.8469], ["O", 0.2093, 0.3781, 0.8338], ["O", 0.6049, 0.7776, 0.7089], ["O", 0.3401, 0.8697, 0.6445], ["Al", 0.3643, 0.1289, 0.837], ["Mg", 0.1989, 0.5562, 0.5199], ["O", 0.872, 0.1477, 0.7245], ["Mg", 0.9504, 0.7405, 0.781], ["O", 0.224, 0.2157, 0.4842], ["O", 0.4734, 0.626, 0.6343], ["O", 0.52, 0.5786, 0.7936], ["Al", 0.6051, 0.5431, 0.6219], ["O", 0.1242, 0.4423, 0.753], ["Mg", 0.6378, 0.7452, 0.9266], ["Mg", 0.3759, 0.5874, 0.7592], ["Mg", 0.478, 0.4259, 0.5273], ["Al", 0.8506, 0.632, 0.5908], ["Mg", 0.1127, 0.2291, 0.8403], ["Al", 0.108, 0.1602, 0.5142], ["O", 0.6548, 0.3879, 0.5019], ["Mg", 0.966, 0.91, 0.6013], ["O", 0.235, 0.6159, 0.7936], ["O", 0.8895, 0.1908, 0.9418], ["O", 0.4091, 0.3864, 0.9886], ["O", 0.8711, 0.7965, 0.6661], ["Mg", 0.7836, 0.8511, 0.5312], ["Mg", 0.9801, 0.6001, 0.8751], ["O", 0.1447, 0.903, 0.5981], ["O", 0.6461, 0.9518, 0.5474], ["O", 0.2921, 0.1073, 0.6333], ["O", 0.5368, 0.8412, 0.7888], ["Al", 0.714, 0.4344, 0.7066], ["O", 0.8258, 0.3265, 0.6031], ["O", 0.2323, 0.1297, 0.8692], ["O", 0.8277, 0.3788, 0.967], ["O", 0.9958, 0.9992, 0.6608], ["O", 0.0595, 0.5096, 0.4887], ["O", 0.0586, 0.3506, 0.9436], ["O", 0.4437, 0.2591, 0.8477], ["O", 0.8678, 0.4709, 0.8915], ["O", 0.3737, 0.3928, 0.4618], ["O", 0.8787, 0.7774, 0.574], ["Mg", 0.4514, 0.4776, 0.935], ["O", 0.2701, 0.5546, 0.9591], ["Al", 0.9855, 0.8682, 0.6921], ["O", 0.4303, 0.9378, 0.7122], ["O", 0.9015, 0.9015, 0.9825], ["O", 0.0064, 0.2257, 0.6486], ["Al", 0.4985, 0.8664, 0.8406], ["Mg", 0.6146, 0.0177, 0.9067], ["O", 0.9543, 0.5676, 0.6263], ["Al", 0.0277, 0.8596, 0.8683], ["O", 0.1725, 0.4971, 0.6742], ["O", 0.9732, 0.9939, 0.8865], ["O", 0.8589, 0.8931, 0.4684], ["Mg", 0.2783, 0.9699, 0.8931], ["Mg", 0.6321, 0.4395, 0.7841], ["O", 0.3542, 0.5407, 0.5512], ["O", 0.347, 0.8361, 0.9819], ["Mg", 0.1524, 0.1282, 0.6687], ["Mg", 0.609, 0.1138, 0.5249], ["Al", 0.9242, 0.3371, 0.9164], ["O", 0.1002, 0.1273, 0.9698], ["O", 0.6415, 0.6345, 0.8717], ["O", 0.6322, 0.3195, 0.7311], ["O", 0.5877, 0.9137, 0.6269], ["O", 0.395, 0.2858, 0.5529], ["Al", 0.5196, 0.9022, 0.5762], ["O", 0.1243, 0.7931, 0.6805]]}, "definitions": "The barrier for holes is the channel's valence edge less the insulator's, and that for electrons is the insulator's conduction edge less the channel's. By our own rule, the glass's valence edge passes over one filled level for every 20 anions, which in oxides usually puts it 0.2 to 0.7 eV under the highest, and with nitrogen can put it further. Its conduction edge passes over up to as many empty levels that are spread over fewer than ten atoms.", "run_times": ["r²SCAN and HSE06 on the channel's crystal in our DFT code (8 atoms): 44 s on 16 vCPUs (Intel Xeon).", "melt, quench and vibrations of the glass with PET-MAD, 6 runs (129 atoms): 3,215 to 3,412 s each on 4 vCPUs (AMD EPYC).", "r²SCAN relaxation of the glass in our DFT code, 6 runs (129 atoms): 93 to 545 s each on 16 vCPUs (AMD EPYC, Intel Xeon).", "levels of the glass in our DFT code, once with HSE06 and twice with dielectric-dependent PBE0, 6 runs (129 atoms): 276 to 616 s each on 16 vCPUs (AMD EPYC, Intel Xeon).", "melt and quench of the insulator on the channel with PET-MAD, 10 runs (261 atoms): 634 to 2,648 s each on 16 vCPUs (AMD EPYC, Intel Xeon).", "r²SCAN relaxation of the stack in our DFT code, 10 runs (261 atoms): 239 to 465 s each on 16 vCPUs (AMD EPYC, Intel Xeon)."]}